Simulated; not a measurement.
{"material": "perovskite SrTiO₃, as a (110) film at +2% biaxial strain", "wanted": "its permittivity, soft modes and gap, as a capacitor's dielectric", "series": ["perovskite SrTiO₃, as a (hkl) film at +2% biaxial strain: the film's plane changes", "perovskite SrTiO₃, as a (110) film under biaxial strain: the strain changes", "perovskite ATiO₃, as a (110) film at +2% biaxial strain: A changes", "perovskite SrMO₃, as a (110) film at +2% biaxial strain: M changes"], "method": "Plane-wave PAW DFT in VASP 6.6.1 (a patched build, r10), at 0 K and without spin, in a neutral periodic cell, Sr₄Ti₄O₁₂. It has a cutoff of 600 eV, mostly the GW potentials, a correction for Pulay stress, and 16 k-points, moved a quarter of a step off Γ. The learned potential PET-MAD searched for distortions from 34 shaken starts, in 2 orientations, and PBEsol relaxed its lowest 3 minima and went on from the lowest. Each functional relaxed the atoms and the lattice itself, and went on downhill wherever a vibration at Γ was unstable, alone or with a strain, whose stiffness was taken from the learned potential. So only distortions with this cell's period were tried. The film is a bulk cell with no surfaces, which can stretch and shear out of its plane. Its strain is counted from the stress-free cell's lattice in the same functional, made cubic at its own volume, and is positive in tension. Force constants are by central differences: along all 57 directions in PBEsol, and along the soft and polar ones (11 in r²SCAN+rVV10 and 11 in the LDA) in the others, with PBEsol's between the rest. Optical permittivities and Born charges are by perturbation theory, which VASP doesn't have for meta-GGAs. So each permittivity that is labelled r²SCAN+rVV10 has that functional's structure and forces, but PBEsol's optical part and Born charges on that structure. For fields of 1 MV/cm, the atoms are relaxed at fixed strain under the field's forces on their zero-field Born charges, with the symmetry that the field leaves. Gaps are on a finer mesh through Γ. A hybrid's is for the r²SCAN+rVV10 structure, as PBEsol's gap there plus the hybrid's change from it on a coarse mesh. The dielectric-dependent hybrid is PBE0 with its share of exact exchange set to 1 over PBEsol's mean optical permittivity there.", "definitions": "Permittivities are relative and at fixed strain, for one domain with classical ions at 0 K, and have no part from moving walls, hopping defects or carriers. a, b and c are the conventional axes of the ideal perovskite structure, as this cell deforms them. Where it shears them, values along a, b and c are along the three perpendicular directions that lie nearest to them. A mean is a third of the trace. A numerical range is for every force constant being 0.1 eV/Å² stiffer or softer, and a permittivity is given as over a value where a direction that carries a dipole is too flat to resolve. The permittivity between two fields is the change in electric displacement over the change in field, each applied to the relaxed cell. An axis's soft mode is the lowest transverse vibration that gives at least a tenth of the ions' permittivity along it, or else the one that gives most. Where several give about a tenth, a slight change in the forces can change which that is. Even with no strain, a film's plane can split equal vibrations, and so their share. A negative frequency is an imaginary one. A polar distortion is one that allows a polarisation which the ions on their ideal sites wouldn't, and may be only a dopant's off-centring. Shifts are from the nearest ideal sites, less the anions' mean shift. Their polarisation has no part from the electrons, and includes that of the atoms that move around a dopant or vacancy, which isn't ferroelectricity. Space groups hold within 0.012 Å, and coordinations are Hoppe's effective ones. A cell's framework is the bonds of the cations on Ti's sites, up to 1.3 times each one's mean length. The cell counts as its phase while it keeps most of the ideal framework's bonds, gains few others, and keeps roughly its shape, so it may be tilted, distorted, or rebuilt around a dopant.", "known_errors": ["Against measurements, where the first method is judged by marks that were set beforehand. In these checks alone, a cell with any polar distortion counts as having a 1/ε of 0, since none of the measured crystals is ferroelectric.", "1/ε of titanates and KTaO₃ at room temperature, in r²SCAN+rVV10, PBEsol and the LDA: 5 values are off by a mean 46%, 61% and 32%, or with signs −43%, −61% and −12% (mark 20%). That misses. Scored again afterwards, with each polar cell's own permittivity: 5 values are off by a mean 36%, 42% and 32%, or with signs −33%, −41% and −12%.", "1/ε of rutile, titanates and BaZrO₃ under 50 K, in r²SCAN+rVV10, PBEsol and the LDA: 6 values are off by a mean 32%, 49% and 31%, or with signs −27%, −49% and −2.7% (mark 20%). That misses.", "1/ε between undoped oxides or their axes, in r²SCAN+rVV10, PBEsol and the LDA: 20 changes are off by 23%, 24% and 26% of their mean size (mark 50%); the sign is right in 20, 20 and 20 of 20 (mark 80%). That passes. Scored again afterwards, with each polar cell's own permittivity: 20 changes are off by 24%, 26% and 26% of their mean size; the sign is right in 20, 19 and 20 of 20.", "Whether a crystal, alloy or strained film is ferroelectric when cold, in r²SCAN+rVV10, PBEsol and the LDA: it's right in 17, 15 and 17 of 19 (mark 80%). That passes.", "Anatase's soft mode under strain, with no measurement on strained rutile, in r²SCAN+rVV10, PBEsol and the LDA: 3 changes are off by 113%, 121% and 62% of their mean size (mark 50%); the sign is right in 3, 3 and 3 of 3 (mark 100%). That misses.", "SrTiO₃'s permittivity between ±1 MV/cm at room temperature, from a fit that is probably extrapolated, and which of two directions in rutile a field lowers more, in r²SCAN+rVV10, PBEsol and the LDA: 1 value is off by 39%, 54% and 17%, or with signs 39%, 54% and 17% (mark 30%); the sign is right in 1, 1 and 1 of 1 (mark 100%). That misses.", "Undoped oxides' soft modes at room temperature, in r²SCAN+rVV10, PBEsol and the LDA: 11 values are off by a mean 17%, 27% and 15%, or with signs −14%, −27% and −9% (mark 15%). That misses.", "Lattice constants from rutile to RuO₂, IrO₂ and SnO₂, in r²SCAN+rVV10, PBEsol and the LDA: 6 changes are off by 10%, 17% and 16% of their mean size (mark 20%); the sign is right in 6, 6 and 6 of 6 (mark 100%). That passes.", "Undoped oxides' lattice constants at room temperature, in r²SCAN+rVV10, PBEsol and the LDA: 12 values are off by a mean 0.2%, 0.3% and 1.2%, or with signs −0.2%, −0.3% and −1.2% (mark 0.5%). That passes.", "Undoped oxides' optical permittivity, which for the first method is PBEsol's on its structure, in r²SCAN+rVV10, PBEsol and the LDA: 7 values are off by a mean 15%, 16% and 15%, or with signs 15%, 16% and 15% (mark 10%). That misses.", "Undoped oxides' gaps, mostly optical ones, in HSE06, the dielectric-dependent hybrid, r²SCAN+rVV10, PBEsol and the LDA: 18 values are off by a mean 8%, 6%, 29%, 42% and 40%, or with signs −2.6%, 3.0%, −29%, −42% and −40% (mark 10%); 11 changes are off by 38%, 20%, 38%, 48% and 43% of their mean size (mark 50%); the sign is right in 10, 11, 10, 9 and 10 of 11 (mark 80%). That passes.", "Undoped SrTiO₃ is slightly ferroelectric here in r²SCAN+rVV10 and PBEsol, but not in the LDA, so a change that undoes this can raise its permittivity. The real crystal isn't polar even when cold, because of its ions' quantum motion, which is left out here.", "A ferroelectric cell's permittivity is that of one frozen domain. So a dopant or strain that makes it more polar can lower it here, and yet raise it at room temperature, by bringing the Curie point nearer. No such permittivity has a check against measurements.", "A finer k-mesh moved a soft mode's force constant by up to 0.1 eV/Å² in rutile, anatase and SrTiO₃, which is about 3% of a permittivity of 100, and 30% of one of 1,000. Equivalent axes can differ by as much. Four cases were repeated whole on finer meshes, which moved their gaps by under 1%.", "In the first 63 repeats in Quantum ESPRESSO, with other potentials, PBEsol's 1/ε differed by a median 3%. Soft crystals differed more: KTaO₃'s permittivity was about 330 here and 2,500 there, and BaO's 109 and 75.", "The learned potential slightly favours polar forms. Of the first 135 cells that were searched again from another seed, two ended lower, by 1 and 4 meV per formula unit. "], "doubts": ["Some of these results are doubtful; see the notes after them."], "static_permittivity_normal_to_the_film": {"r²SCAN+rVV10": 117, "PBEsol": 98.9, "LDA": "over 170"}, "static_permittivity_along_a_b_c": {"r²SCAN+rVV10": [131, 131, 80.6], "PBEsol": [104, 104, 86.8], "LDA": [242, 242, 116]}, "mean_static_permittivity": {"r²SCAN+rVV10": 114, "PBEsol": 98.1, "LDA": 200}, "principal_static_permittivities": {"r²SCAN+rVV10": [59.9, 117, 166], "PBEsol": [65.3, 98.9, 130], "LDA": [103, "over 170", 290]}, "optical_permittivity_along_a_b_c": {"PBEsol on the r²SCAN+rVV10 structure": [6.01, 6.01, 5.76], "PBEsol": [5.94, 5.94, 5.74], "LDA": [6.19, 6.19, 6.01]}, "normal to the film": {"static_permittivity's_numerical_range": {"r²SCAN+rVV10": [111, 124], "PBEsol": [95.2, 103], "LDA": [166, "no upper bound"]}, "permittivity_between_fields_of_±1_MV_per_cm": {"r²SCAN+rVV10": 251, "PBEsol": 282, "LDA": 230}, "polarisation_gained_in_each_field_uC_per_cm2": {"r²SCAN+rVV10": [22.16, 22.16], "PBEsol": [24.88, 24.88], "LDA": [20.28, 20.28]}, "energy_stored_in_each_field_J_per_cm3": {"r²SCAN+rVV10": [7.31, 7.31], "PBEsol": [6.83, 6.83], "LDA": [4.31, 4.31]}}, "soft_mode_along_a_b_c_per_cm": {"r²SCAN+rVV10": [77, 77, 57], "PBEsol": [98, 98, 50], "LDA": [87, 87, 87]}, "its_share_of_the_ions'_permittivity": {"r²SCAN+rVV10": [0.12, 0.12, 0.18], "PBEsol": [0.15, 0.15, 0.32], "LDA": [0.42, 0.42, 0.32]}, "the_cell's_lowest_and_highest_optical_vibration_per_cm": {"PBEsol": [32, 801]}, "gap_eV": {"r²SCAN+rVV10": 2.55, "PBEsol": 2.26, "LDA": 2.1, "HSE06": 3.68, "dielectric-dependent hybrid": 3.68}, "dielectric-dependent_hybrid's_share_of_exact_exchange": 0.169, "space_group": {"r²SCAN+rVV10": "Cc, with a polar distortion", "PBEsol": "Cc, with a polar distortion", "LDA": "Cc, with a polar distortion"}, "a_b_c_A": {"r²SCAN+rVV10": [3.916, 3.916, 3.975], "PBEsol": [3.909, 3.909, 3.971], "LDA": [3.867, 3.867, 3.931]}, "angles_deg": {"r²SCAN+rVV10": [90.0, 90.0, 91.8], "PBEsol": [90.0, 90.0, 91.8], "LDA": [90.0, 90.0, 91.9]}, "volume_per_formula_unit_A3": {"r²SCAN+rVV10": 60.92, "PBEsol": 60.65, "LDA": 58.75}, "mean_polar_shift_of_Ti_along_a_b_c_A": {"r²SCAN+rVV10": [-0.066, 0.066, 0.109], "PBEsol": [-0.077, 0.077, 0.111], "LDA": [-0.047, 0.047, 0.082]}, "polarisation_of_the_ions'_shifts_by_formal_charges_uC_per_cm2": {"r²SCAN+rVV10": 21.2, "PBEsol": 23.7, "LDA": 16.1}, "mean_angle_at_the_anions_that_join_octahedra_deg": {"r²SCAN+rVV10": 171.2, "PBEsol": 169.3, "LDA": 170.1}, "as_a_film": {"normal_along_a_b_c": [0.71, 0.71, 0.0], "mean_stress_in_the_plane_GPa": {"r²SCAN+rVV10": 5.8, "PBEsol": 5.4, "LDA": 6.2}, "energy_over_the_stress-free_cell_meV_per_formula_unit": {"r²SCAN+rVV10": 45.3, "PBEsol": 41.2, "LDA": 46.1}}, "what_explains_them_in_r²SCAN+rVV10": {"by_element": {"Sr": {"mean_bond_A": 2.761, "shortest_bond_A": 2.626, "coordination": 11.4, "largest_shift_A": 0.12, "mean_PBEsol_born_charge_along_a_b_c_e": [2.54, 2.54, 2.59]}, "Ti": {"mean_bond_A": 1.95, "shortest_bond_A": 1.875, "coordination": 5.6, "largest_shift_A": 0.14, "mean_PBEsol_born_charge_along_a_b_c_e": [6.8, 6.8, 6.28]}, "O": {"largest_shift_A": 0.13, "mean_PBEsol_born_charge_along_a_b_c_e": [-3.11, -3.11, -2.96]}}, "framework's_bonds": {"ideal": 24, "lost": 0, "new": 0}, "valence_edge": {"over_the_mean_potential_at_the_oxygen_cores_eV": 122.18, "elements'_shares": {"O": 0.98}}, "conduction_edge": {"over_the_mean_potential_at_the_oxygen_cores_eV": 124.73, "elements'_shares": {"Ti": 0.92, "O": 0.05}}}, "changes": {"from": "perovskite SrTiO₃, as a (110) film at 0% biaxial strain", "1000 over the static permittivity normal to the film": {"r²SCAN+rVV10": 6.4, "PBEsol": 5.7, "LDA": 3.7, "methods_agree_on_the_sign": "yes", "note": "In the LDA this change is only an estimate, since a direction in this cell is too flat to resolve. With a force constant of 0.02 eV/Å² there, 1000 over that cell's permittivity is 4.8, but it could be from 0 to 6.0. In r²SCAN+rVV10 this change is only an estimate, since a direction in the cell that it's compared with is too flat to resolve. With a force constant of 0.02 eV/Å² there, 1000 over that cell's permittivity is 2.1, but it could be from 0 to 2.9."}, "1000 over the mean static permittivity": {"r²SCAN+rVV10": 7.1, "PBEsol": 6.9, "LDA": 4.8, "methods_agree_on_the_sign": "yes", "note": "In r²SCAN+rVV10 this change is only an estimate, since a direction in the cell that it's compared with is too flat to resolve. With a force constant of 0.02 eV/Å² there, 1000 over that cell's permittivity is 1.6, but it could be from 0 to 2.5."}, "the permittivity between fields of ±1 MV/cm normal to the film": {"r²SCAN+rVV10": -29.0, "PBEsol": -28.0, "LDA": -7.0, "methods_agree_on_the_sign": "yes"}, "the gap, in eV": {"r²SCAN+rVV10": 0.16, "PBEsol": 0.15, "LDA": 0.13, "HSE06": 0.17, "dielectric-dependent hybrid": 0.25, "methods_agree_on_the_sign": "yes"}}, "r²SCAN+rVV10_structure": {"cell_A": [[3.855, 3.855, 0.0], [3.975, -3.975, 0.0], [0.0, 0.0, -7.951]], "fractional_positions": {"Sr": "0.0009 0.9919 0.4941; 0.9991 0.9919 0.9941; 0.4991 0.4919 0.4941; 0.5009 0.4919 0.9941", "Ti": "0.0003 0.4896 0.7412; 0.9997 0.4896 0.2412; 0.4997 0.9896 0.7412; 0.5003 0.9896 0.2412", "O": "0.9930 0.5051 0.5057; 0.0070 0.5051 0.0057; 0.2665 0.2726 0.7507; 0.5070 0.0051 0.5057; 0.2342 0.2407 0.2582; 0.4930 0.0051 0.0057; 0.2335 0.7726 0.7507; 0.2658 0.7407 0.2582; 0.7658 0.2407 0.7582; 0.7342 0.7407 0.7582; 0.7335 0.2726 0.2507; 0.7665 0.7726 0.2507"}}, "notes_on_the_results": {"doubts": ["In the LDA a vibration that carries a dipole is so soft that the static permittivity normal to the film is uncertain by more than 20%.", "In r²SCAN+rVV10, PBEsol and the LDA a field of 1 MV/cm seems to switch the cell to another polarisation or form, which may even lie slightly lower, so the permittivity between the fields includes that jump, and may not be reversible.", "In r²SCAN+rVV10, PBEsol and the LDA the cell is polar, so its permittivity may be a frozen ferroelectric's, and far from that at room temperature.", "In the LDA a vibration is so flat that the space group, and the directions of any tilts or polarisation, aren't settled."]}, "run_times": ["a search with the learned potential PET-MAD, 2 runs (20 atoms): 147 to 157 s each on 16 vCPUs (AMD EPYC).", "PBEsol relaxation in VASP, 6 runs (20 atoms): 125 to 316 s each on 16 vCPUs (AMD EPYC, Intel Xeon).", "PBEsol forces on displaced atoms in VASP, 4 runs (20 atoms): 981 to 1,289 s each on 16 vCPUs (AMD EPYC).", "r²SCAN+rVV10 relaxation in VASP, 3 runs (20 atoms): 293 to 1,237 s each on 16 vCPUs (AMD EPYC, Intel Xeon).", "PBEsol permittivity and Born charges by perturbation theory in VASP, 3 runs (20 atoms): 624 to 1,308 s each on 16 vCPUs (AMD EPYC, Intel Xeon).", "r²SCAN+rVV10 forces on displaced atoms in VASP, 6 runs (20 atoms): 593 to 1,007 s each on 16 vCPUs (AMD EPYC, Intel Xeon).", "r²SCAN+rVV10 relaxation under constant forces in VASP, 3 runs (20 atoms): 404 to 1,247 s each on 16 vCPUs (AMD EPYC, Intel Xeon).", "r²SCAN+rVV10 levels on a fine mesh in VASP (20 atoms): 389 s on 16 vCPUs (AMD EPYC).", "PBEsol relaxation under constant forces in VASP (20 atoms): 902 s on 16 vCPUs (AMD EPYC).", "PBEsol levels on a fine mesh in VASP, 3 runs (20 atoms): 117 to 232 s each on 16 vCPUs (AMD EPYC, Intel Xeon).", "LDA relaxation in VASP, 2 runs (20 atoms): 239 to 856 s each on 16 vCPUs (AMD EPYC, Intel Xeon).", "LDA forces on displaced atoms in VASP, 3 runs (20 atoms): 135 to 931 s each on 16 vCPUs (AMD EPYC).", "LDA permittivity and Born charges by perturbation theory in VASP (20 atoms): 545 s on 16 vCPUs (AMD EPYC).", "LDA relaxation under constant forces in VASP (20 atoms): 657 s on 16 vCPUs (AMD EPYC).", "LDA levels on a fine mesh in VASP (20 atoms): 225 s on 16 vCPUs (AMD EPYC).", "HSE06 single point in VASP, 2 runs (20 atoms): 371 to 376 s each on 32 vCPUs (AMD EPYC, Intel Xeon).", "dielectric-dependent hybrid single point in VASP (20 atoms): 348 s on 32 vCPUs (AMD EPYC)."]}